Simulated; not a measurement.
{"material": "amorphous Ga₀.₇Zr₀.₃O₁.₆₅ on SiGe", "family": "amorphous insulators on silicon, germanium and other cubic channels", "design": {"channel": "SiGe", "host": "Ga", "guest": "Zr", "share": 0.3, "nitrogen": 0}, "what": "one cell of amorphous Ga₀.₇Zr₀.₃O₁.₆₅", "formula": "Ga30Zr13O71", "method": "Quenched from the melt with the learned potential PET-MAD, which also gave the vibrations, and relaxed with its cell in r²SCAN (our DFT code). The gap with vibrations is from one snapshot, so its difference from the gap at rest is noisy. A gap is at Γ. It passes over one filled level for every 20 anions, and up to as many empty ones that are spread over fewer than ten atoms. The optical permittivity is from r²SCAN in VASP.", "check_against_measurements": {"summary": "This method failed its check, against internal photoemission from one group on 12 channels and photoemission from seven groups on silicon. Between channels, a change in the insulator's conduction edge over the channel's valence edge was 0.68 eV off (root mean square), where 0.5 was allowed and predicting no change gives 0.70. A change of insulator was 0.69 eV off for electrons, against 0.64, and 0.87 for holes, against 0.92. Without silica, both were about twice as far off as predicting no change. Against internal photoemission, the conduction edges of insulators other than silica lay 0.5 eV too low on silicon, on average, and 0.5 eV too high on germanium. Barriers for holes were 0.7 eV too high on average, and Al₂O₃'s and HfO₂'s on silicon 0.9 to 2.3 eV too high. Nine of the alloy channels weren't compared, SiGe among them. The channel's gap, which the barrier for electrons subtracts, is unchecked, as are the density, the permittivity and the bonds.", "properties": {}}, "caveats": ["By our own rule, a cell is partly crystallised if its cations' strongest Bragg peak is over half a perfect crystal's. Glassy ones have 0.15 to 0.4 of it, and some lie between.", "The hybrid's gaps of these glasses can miss those of real films by about 2 eV either way. Silica's is 9.9 eV against a measured 8.9 (Afanas'ev and Stesmans, 2000)."], "quench_ps": 14.7, "partly_crystallised": false, "density_g_cm3": 5.359, "optical_permittivity_zz": 3.921, "gap_ev": {"r2scan": 3.48, "hse06": 4.591, "dielectric_dependent_pbe0": 5.384, "dielectric_dependent_pbe0_with_vibrations": 5.099}, "cations": {"Ga": {"anions_around": 4.7, "median_bond_angstrom": 1.901}, "Zr": {"anions_around": 6.769, "median_bond_angstrom": 2.133}}, "largest_force_left_ev_angstrom": 0.041, "structure_from_learned_potential": {"lattice_angstrom": [[11.129, 0.0, 0.0], [0.0, 11.129, 0.0], [0.0, 0.0, 11.129]], "sites_fractional": [["O", 0.1446, 0.583, 0.8335], ["Ga", 0.2111, 0.9633, 0.8611], ["O", 0.8227, 0.817, 0.8756], ["O", 0.5362, 0.142, 0.8953], ["Ga", 0.1342, 0.9372, 0.3921], ["O", 0.545, 0.5334, 0.6324], ["Zr", 0.4249, 0.9293, 0.2848], ["Zr", 0.6211, 0.8809, 0.5642], ["Ga", 0.2908, 0.5634, 0.7585], ["O", 0.2968, 0.6369, 0.0596], ["O", 0.4888, 0.7919, 0.4656], ["Ga", 0.542, 0.684, 0.3496], ["O", 0.9619, 0.7301, 0.6979], ["Zr", 0.1235, 0.2513, 0.9932], ["O", 0.0146, 0.9654, 0.105], ["Zr", 0.9518, 0.1214, 0.1921], ["Ga", 0.8202, 0.6266, 0.4849], ["Ga", 0.7506, 0.8195, 0.2508], ["O", 0.2475, 0.1459, 0.4495], ["Zr", 0.8933, 0.9734, 0.9584], ["O", 0.0413, 0.9406, 0.8287], ["O", 0.7804, 0.0561, 0.1], ["O", 0.0162, 0.6949, 0.0529], ["O", 0.3835, 0.2854, 0.9963], ["O", 0.4216, 0.9122, 0.0989], ["Zr", 0.4004, 0.0933, 0.0321], ["O", 0.401, 0.7436, 0.2538], ["O", 0.0323, 0.4535, 0.6396], ["Zr", 0.8908, 0.0507, 0.4924], ["O", 0.389, 0.9714, 0.8797], ["O", 0.0738, 0.3113, 0.8422], ["Ga", 0.4807, 0.0434, 0.7587], ["O", 0.6336, 0.5018, 0.8332], ["O", 0.4625, 0.9146, 0.6479], ["O", 0.9697, 0.1584, 0.0086], ["O", 0.0818, 0.2583, 0.192], ["O", 0.9324, 0.2448, 0.4434], ["Ga", 0.5447, 0.6425, 0.7754], ["Zr", 0.1439, 0.5393, 0.5093], ["O", 0.343, 0.3386, 0.2573], ["O", 0.6367, 0.6924, 0.2136], ["Ga", 0.8093, 0.7829, 0.7157], ["Ga", 0.6924, 0.4482, 0.6702], ["O", 0.8127, 0.2315, 0.2322], ["Ga", 0.999, 0.8174, 0.1683], ["Ga", 0.9721, 0.5971, 0.3036], ["Zr", 0.565, 0.2092, 0.5397], ["O", 0.4325, 0.3154, 0.4802], ["O", 0.0342, 0.9283, 0.5279], ["O", 0.4958, 0.4845, 0.1103], ["O", 0.4972, 0.093, 0.3934], ["Ga", 0.8542, 0.6896, 0.987], ["O", 0.8366, 0.5079, 0.3501], ["O", 0.8003, 0.5751, 0.6382], ["Ga", 0.7476, 0.1799, 0.7393], ["Ga", 0.6814, 0.1513, 0.0018], ["O", 0.3909, 0.6934, 0.731], ["O", 0.8243, 0.8272, 0.0916], ["O", 0.2193, 0.0992, 0.9636], ["Ga", 0.0993, 0.2286, 0.4462], ["Ga", 0.9902, 0.572, 0.7461], ["O", 0.603, 0.2866, 0.7195], ["Ga", 0.4974, 0.4058, 0.2608], ["Ga", 0.2485, 0.6907, 0.2835], ["O", 0.4968, 0.5274, 0.3771], ["O", 0.3394, 0.0835, 0.2175], ["O", 0.0474, 0.0746, 0.356], ["O", 0.1908, 0.419, 0.068], ["O", 0.3882, 0.4763, 0.8646], ["O", 0.9027, 0.743, 0.2819], ["Zr", 0.5184, 0.3343, 0.8781], ["O", 0.7702, 0.0851, 0.8721], ["Ga", 0.2523, 0.1207, 0.6173], ["Ga", 0.365, 0.1951, 0.3459], ["O", 0.6886, 0.3578, 0.5282], ["O", 0.6788, 0.3194, 0.9747], ["O", 0.6128, 0.2992, 0.3054], ["O", 0.8346, 0.9908, 0.3168], ["O", 0.8037, 0.9094, 0.5949], ["Ga", 0.0724, 0.8564, 0.6757], ["O", 0.2898, 0.4817, 0.6147], ["Ga", 0.3433, 0.4691, 0.0287], ["Ga", 0.3867, 0.7866, 0.9969], ["O", 0.1382, 0.819, 0.2688], ["Ga", 0.5977, 0.6157, 0.0731], ["O", 0.1425, 0.3855, 0.405], ["Ga", 0.7777, 0.4463, 0.9115], ["O", 0.7199, 0.1385, 0.4509], ["O", 0.6264, 0.065, 0.6587], ["O", 0.8999, 0.5578, 0.8811], ["O", 0.5237, 0.7008, 0.9475], ["Ga", 0.9885, 0.2927, 0.7031], ["O", 0.1299, 0.563, 0.2626], ["O", 0.707, 0.7371, 0.4344], ["Ga", 0.4352, 0.474, 0.5272], ["O", 0.8861, 0.1546, 0.6535], ["O", 0.9909, 0.6309, 0.4685], ["O", 0.4008, 0.1626, 0.6706], ["O", 0.2785, 0.6482, 0.4429], ["Zr", 0.3322, 0.8034, 0.5789], ["O", 0.1114, 0.2091, 0.6153], ["O", 0.2924, 0.9105, 0.4262], ["Ga", 0.1563, 0.6694, 0.9734], ["O", 0.6131, 0.9208, 0.2864], ["O", 0.5613, 0.1314, 0.1242], ["Ga", 0.1783, 0.3908, 0.2355], ["O", 0.1765, 0.7275, 0.6304], ["O", 0.2326, 0.8133, 0.9335], ["O", 0.2268, 0.9622, 0.6817], ["Zr", 0.6728, 0.1007, 0.2687], ["O", 0.8217, 0.348, 0.7674], ["O", 0.7511, 0.5653, 0.04], ["Zr", 0.7885, 0.3337, 0.3803], ["O", 0.6438, 0.763, 0.7025]]}, "structure_after_r2scan": {"lattice_angstrom": [[11.339, 0.051, 0.0], [0.051, 10.784, -0.037], [0.0, -0.037, 11.185]], "sites_fractional": [["O", 0.1562, 0.5846, 0.8441], ["Ga", 0.2059, 0.9615, 0.8639], ["O", 0.826, 0.8085, 0.8683], ["O", 0.5348, 0.1418, 0.8945], ["Ga", 0.1365, 0.9284, 0.3946], ["O", 0.5267, 0.5397, 0.6323], ["Zr", 0.4242, 0.9353, 0.2856], ["Zr", 0.6231, 0.8835, 0.5674], ["Ga", 0.2971, 0.5635, 0.7637], ["O", 0.2881, 0.6238, 0.0949], ["O", 0.4923, 0.7839, 0.4789], ["Ga", 0.5534, 0.6915, 0.3482], ["O", 0.9713, 0.7201, 0.7031], ["Zr", 0.1098, 0.2493, 0.9903], ["O", 0.0124, 0.9615, 0.105], ["Zr", 0.947, 0.1192, 0.1932], ["Ga", 0.8219, 0.6347, 0.4786], ["Ga", 0.7563, 0.8242, 0.2449], ["O", 0.2465, 0.1475, 0.4526], ["Zr", 0.8884, 0.9665, 0.9584], ["O", 0.0438, 0.9351, 0.8313], ["O", 0.776, 0.0544, 0.0997], ["O", 0.0195, 0.6936, 0.0489], ["O", 0.3968, 0.291, 0.0017], ["O", 0.4258, 0.9186, 0.1013], ["Zr", 0.4002, 0.1017, 0.0375], ["O", 0.4101, 0.7475, 0.2647], ["O", 0.0308, 0.4527, 0.6417], ["Zr", 0.8885, 0.0415, 0.4923], ["O", 0.3906, 0.9689, 0.8803], ["O", 0.0601, 0.3115, 0.8402], ["Ga", 0.4809, 0.0507, 0.7593], ["O", 0.6346, 0.5096, 0.8255], ["O", 0.4618, 0.9243, 0.648], ["O", 0.9605, 0.1554, 0.01], ["O", 0.073, 0.2572, 0.19], ["O", 0.9293, 0.2411, 0.4451], ["Ga", 0.5397, 0.6518, 0.7747], ["Zr", 0.1419, 0.5412, 0.5158], ["O", 0.3426, 0.3532, 0.2581], ["O", 0.6445, 0.6949, 0.2102], ["Ga", 0.8112, 0.7607, 0.7107], ["Ga", 0.6778, 0.4604, 0.663], ["O", 0.8095, 0.2347, 0.2325], ["Ga", 0.0121, 0.8112, 0.171], ["Ga", 0.9728, 0.5909, 0.3052], ["Zr", 0.5632, 0.2162, 0.5353], ["O", 0.4279, 0.3237, 0.4786], ["O", 0.0352, 0.9233, 0.5288], ["O", 0.5014, 0.4874, 0.1114], ["O", 0.4912, 0.0938, 0.398], ["Ga", 0.8578, 0.6852, 0.9865], ["O", 0.8357, 0.508, 0.3517], ["O", 0.7859, 0.5924, 0.632], ["Ga", 0.7459, 0.1793, 0.7363], ["Ga", 0.6791, 0.1489, 0.9992], ["O", 0.3849, 0.7063, 0.7422], ["O", 0.822, 0.8261, 0.0847], ["O", 0.2214, 0.1041, 0.9608], ["Ga", 0.0951, 0.2229, 0.4467], ["Ga", 0.0106, 0.5648, 0.7641], ["O", 0.5986, 0.2914, 0.7156], ["Ga", 0.5019, 0.4098, 0.2611], ["Ga", 0.2627, 0.6718, 0.2654], ["O", 0.5198, 0.5291, 0.378], ["O", 0.3391, 0.096, 0.2187], ["O", 0.0466, 0.0674, 0.3546], ["O", 0.1928, 0.405, 0.0641], ["O", 0.3915, 0.4848, 0.8758], ["O", 0.9066, 0.7416, 0.2753], ["Zr", 0.5208, 0.3408, 0.8743], ["O", 0.7679, 0.0822, 0.8702], ["Ga", 0.2515, 0.1257, 0.6204], ["Ga", 0.3623, 0.2065, 0.3537], ["O", 0.6854, 0.3636, 0.5271], ["O", 0.6773, 0.3206, 0.9684], ["O", 0.6094, 0.2934, 0.3125], ["O", 0.8323, 0.986, 0.3127], ["O", 0.8061, 0.898, 0.5926], ["Ga", 0.0742, 0.8504, 0.6754], ["O", 0.2841, 0.4821, 0.622], ["Ga", 0.3463, 0.4599, 0.0407], ["Ga", 0.4025, 0.8182, 0.9705], ["O", 0.1479, 0.8081, 0.2698], ["Ga", 0.5996, 0.6207, 0.0714], ["O", 0.1366, 0.3826, 0.4055], ["Ga", 0.7762, 0.4447, 0.9031], ["O", 0.7171, 0.1342, 0.4505], ["O", 0.6263, 0.0688, 0.6567], ["O", 0.9057, 0.5482, 0.8838], ["O", 0.5246, 0.7077, 0.9461], ["Ga", 0.9812, 0.2885, 0.6992], ["O", 0.1202, 0.5565, 0.2534], ["O", 0.7085, 0.7464, 0.4279], ["Ga", 0.4184, 0.4944, 0.5122], ["O", 0.8825, 0.1466, 0.6515], ["O", 0.9893, 0.6321, 0.4675], ["O", 0.3949, 0.1716, 0.6776], ["O", 0.2915, 0.6045, 0.4242], ["Zr", 0.3389, 0.8102, 0.5819], ["O", 0.1051, 0.2025, 0.6152], ["O", 0.293, 0.9073, 0.4287], ["Ga", 0.1666, 0.6653, 0.9901], ["O", 0.6089, 0.9221, 0.2846], ["O", 0.5619, 0.1354, 0.1225], ["Ga", 0.1729, 0.3882, 0.2349], ["O", 0.1813, 0.7234, 0.6123], ["O", 0.2398, 0.8117, 0.9461], ["O", 0.2273, 0.96, 0.6862], ["Zr", 0.6699, 0.1018, 0.266], ["O", 0.8167, 0.3473, 0.7596], ["O", 0.748, 0.5645, 0.0312], ["Zr", 0.7873, 0.3316, 0.3834], ["O", 0.6405, 0.772, 0.7088]]}, "run_times": ["r²SCAN and HSE06 on the channel's crystal in our DFT code (8 atoms): 40 s on 16 vCPUs (AMD EPYC).", "melt, quench and vibrations of the glass with PET-MAD, 6 runs (114 atoms): 2,698 to 2,878 s each on 4 vCPUs (AMD EPYC).", "r²SCAN relaxation of the glass in our DFT code, 6 runs (114 atoms): 90 to 799 s each on 16 vCPUs (AMD EPYC, Intel Xeon).", "levels of the glass in our DFT code, once with HSE06 and twice with dielectric-dependent PBE0, 6 runs (114 atoms): 331 to 737 s each on 16 vCPUs (AMD EPYC, Intel Xeon).", "melt and quench of the insulator on the channel with PET-MAD, 10 runs (234 atoms): 567 to 1,895 s each on 16 vCPUs (AMD EPYC, Intel Xeon).", "r²SCAN relaxation of the stack in our DFT code, 10 runs (234 atoms): 192 to 369 s each on 16 vCPUs (AMD EPYC, Intel Xeon)."]}